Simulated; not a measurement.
{"formula": "YbPd2Ge2", "space_group": "I4/mmm", "property": "plasma frequency and Fermi velocity", "method": {"name": "r²SCAN", "program": "The DFT code and BoltzTraP2 26.3.1", "known_error": "In our tests on 28 metals, its plasma frequencies missed the measured ones by 13% in the median and were mostly too high, most of all in the magnets Fe and FeSn, at 1.7 and 2.6 times the measured."}, "notes": ["BoltzTraP2 interpolated the bands from 525 irreducible k-points. The sums over the Fermi surface are at 300 K, without spin–orbit coupling. The plasma frequency is Drude's, unscreened. All electrons are taken to have one mean free path λ, which isn't calculated. Correlations that make electrons heavier are left out.", "The remaining notes are on the crystal's structure and ground state.", "r²SCAN binds trivalent Yb too weakly, by about 0.6 eV for each Yb atom beyond its usual error, and divalent YbCl₂ by 0.4, in our tests against measurement. It also puts Yb's filled 4f levels too high, which narrows the gap of a compound of divalent Yb or closes it."], "caution": "The crystal's structure or ground state is in some doubt; see the notes after the results.", "values": {"plasma_frequency_eV": 4.5, "rms_fermi_velocity_1e5_m_per_s": 4.15, "resistivity_times_mean_free_path_1e-16_ohm_m2": 11.1, "lowest_plasma_frequency_eV": 4.45, "highest_plasma_frequency_eV": 4.59, "resistivity_times_mean_free_path_along_best_axis_1e-16_ohm_m2": 10.9, "resistivity_times_mean_free_path_along_worst_axis_1e-16_ohm_m2": 11.2}, "structure": {"cell": {"a": 4.245, "c": 10.173}, "sites": [["Yb", "2a", 0, 0, 0], ["Pd", "4d", 0, 0.5, 0.25], ["Ge", "4e", 0, 0, 0.3796]], "relaxed_in": "r²SCAN", "starting_structure": "a calculated one from the Materials Project"}, "ground_state": {"method": "r²SCAN", "program": "dft", "energy_above_hull_meV_per_atom": 0, "magnetic_order": "none"}, "notes_on_the_results": {"notes": ["The plasma frequency is 4.45 eV in the ab plane and 4.59 along c, with a root mean square of 4.50. On their own k-mesh, these sums have 0.82 states per eV and atom at the Fermi level.", "The resistivity times λ is 11.2 × 10⁻¹⁶ Ω m² in the ab plane and 10.9 along c, with a harmonic mean of 11.1.", "The remaining notes are on the crystal's structure and ground state.", "Spin–orbit coupling takes the ground state's density of states at the Fermi level from 0.83 to 1.36 per eV per atom. So large a change may come from a sharp peak, and is then unreliable."]}, "run_times": {"this_property": ["r²SCAN single point with band energies, 4 runs (5 atoms, 512 k-points): from 16 s (bands at 89 k-points) to 34 s (bands at 320 k-points) on 4 vCPUs (AMD EPYC), summing to 93 s.", "r²SCAN single point with band energies (5 atoms, 512 k-points, bands at 525 k-points): 10 s on 16 vCPUs (AMD EPYC).", "BoltzTraP2, band interpolation and Boltzmann transport, 3 runs (5 atoms, 11 bands): from 19 s (210 irreducible k-points) to 22 s (525 irreducible k-points) on 4 vCPUs (AMD EPYC), summing to 62 s.", "Together these used 13 vCPU-minutes."]}}